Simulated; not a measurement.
{"formula": "Sb2O5", "space_group": "C2/c", "property": "electronic permittivity and Born charges", "method": {"name": "HSE06 perturbation theory, with the ions held, on the structure from r²SCAN", "program": "dft", "known_error": "In our tests of HSE06 on 19 crystals without moments, the electronic permittivity was typically 2% from the measured one, and at worst 35% too low."}, "notes": ["Those differ slightly, which adds to the error of any difference between the runs, and can by itself fail a check.", "The indices and the reflectance, at normal incidence, hold well below the gap and above the vibrations, and the polarisability is by Clausius and Mossotti's relation. A single permittivity is a mean over directions, and the single index and the reflectance follow from the mean electronic permittivity. The principal indices are listed lowest first, and the birefringence is their spread.", "Tensors have x along a and y in the plane of a and b, and a Born tensor is that of the atom at its site's listed position, with a row for each direction of the field. An element's sites are numbered in the structure's order.", "The structure's stability wasn't tested in HSE06.", "The values leave out spin–orbit coupling.", "The remaining notes are on the crystal's structure and ground state.", "The gap in r²SCAN is typically 20 to 30% too narrow, by our tests."], "caution": "Some of these results are doubtful; see the notes after them.", "values": {"electronic_permittivity": 4.25, "refractive_index": 2.06, "principal_refractive_indices": [2.042, 2.054, 2.087], "birefringence": 0.045, "reflectance_below_the_gap": 0.12, "electronic_polarisability_Å3_per_formula_unit": 10.0, "electronic_permittivity_tensor": [[4.23, 0, 0.04], [0, 4.17, 0], [0.04, 0, 4.34]], "born_charges_e": [{"site": "Sb", "mean": 5.15, "tensor": [[5.24, -0.19, -0.03], [0.52, 5.05, 0.21], [-0.04, -0.86, 5.17]]}, {"site": "O1", "mean": -1.94, "tensor": [[-3.2, 0, -0.2], [0, -1.31, 0], [-0.29, 0, -1.3]]}, {"site": "O2", "mean": -1.9, "tensor": [[-1.38, 0.23, 0.26], [0.21, -2.04, -0.8], [0.2, -0.87, -2.28]]}, {"site": "O3", "mean": -2.28, "tensor": [[-2.26, 0.66, -0.13], [0.67, -2.36, -0.72], [-0.01, -0.53, -2.24]]}]}, "measured": ["Measured: refractive index 2 (at 589 nm)."], "structure": {"cell": {"a": 12.697, "b": 4.807, "c": 5.447, "beta": 103.74}, "sites": [["Sb", "8f", 0.1381, 0.241, 0.2805], ["O", "4e", 0, 0.4191, 0.25], ["O", "8f", 0.1029, 0.0848, 0.951], ["O", "8f", 0.2026, 0.4209, 0.6234]], "relaxed_in": "r²SCAN", "starting_structure": "a measured one from the Crystallography Open Database"}, "ground_state": {"method": "r²SCAN", "program": "dft", "energy_above_hull_meV_per_atom": 0, "magnetic_order": "none"}, "notes_on_the_results": {"notes": ["The field's k-mesh was a little too coarse. So HSE06's response is corrected by two thirds of the change that r²SCAN shows from that mesh to a converged one, since HSE06's electronic permittivity changed by about that share in our tests. Uncorrected, the mean electronic permittivity is 4.21.", "Where the gap without exact exchange is narrow or closed, as it is here, HSE06's electronic permittivity can be far off."]}, "run_times": {"this_property": ["HSE06 single point (14 atoms, 60 k-points): 15 s on 16 vCPUs (AMD EPYC).", "HSE06 DFPT permittivity and Born charges with their ground state (14 atoms, 60 k-points): 10 min on 16 vCPUs (AMD EPYC).", "r²SCAN DFPT permittivity and Born charges with their ground state (14 atoms, 60 k-points): 39 s on 16 vCPUs (AMD EPYC).", "r²SCAN DFPT permittivity and Born charges with their ground state (14 atoms, 162 k-points, 162-point k-mesh for the density and further k-points of its own for the field's response): 66 s on 16 vCPUs (AMD EPYC).", "Together these used 3.3 vCPU-hours."]}}